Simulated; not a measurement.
{"formula": "Ag2ZnIn", "space_group": "P4mm", "property": "relaxed structure and formation energy", "method": {"name": "r²SCAN", "program": "dft", "known_error": "On alloys and other crystals with few anions or none in our tests, it missed measured formation enthalpies by 0.05 eV per atom and volumes by 1.5% on average. Its competing phases and elements may have used any of our builds. Put on one zero, their energies agreed within 0.13 meV per atom in nine of ten, but about one magnetic run in fifty ended in another state."}, "notes": ["A learned potential took the relaxation's first steps, and DFT finished it. No distortion of lower symmetry was looked for, except any that an order of spins or orbitals brings, so the crystal may be unstable against one.", "The hull is built from a list of measured and predicted phases of these elements, in the same method. Most of those were relaxed by a learned potential and then loosely by DFT, which in a few left the potential's cell as it was.", "In our tests the cohesive energies of 22 transition metals missed by 0.4 eV per atom on average, and a compound carries its elements' errors in proportion.", "The states at the Fermi level are averaged over about 0.1 eV.", "A label such as Ag1 counts that element's sites, in the structure's order.", "The formation energy is relative to fcc Ag, hcp Zn and tetragonal In."], "structure": {"cell": {"a": 3.506, "c": 5.904}, "sites": [["Ag", "1a", 0, 0, 0], ["Ag", "1b", 0.5, 0.5, 0.2555], ["Zn", "1a", 0, 0, 0.4623], ["In", "1b", 0.5, 0.5, 0.7438]], "relaxed_in": "r²SCAN", "before_relaxation": {"source": "a calculated one from the Alexandria database", "space_group": "P4mm", "cell": {"a": 3.571, "c": 5.919}, "sites": [["Ag", "1a", 0, 0, 0], ["Ag", "1b", 0.5, 0.5, 0.2572], ["Zn", "1a", 0, 0, 0.4704], ["In", "1b", 0.5, 0.5, 0.7456]]}}, "values": {"formation_energy_eV_per_atom": 0.003, "energy_above_hull_meV_per_atom": 59, "cohesive_energy_eV_per_atom": 2.4, "band_gap_eV": 0.0, "states_at_fermi_level_per_eV_per_atom": 0.26, "unenhanced_sommerfeld_coefficient_mJ_per_K2_per_mol_of_atoms": 0.6, "density_g_per_cm3": 9.06, "volume_Å3_per_atom": 18.15, "magnetic_order": "none", "dimensions_of_bonding": 3, "is_polar": true, "nearest_neighbours_Å": {"Ag–Zn": 2.73, "Ag–In": 2.88}, "neighbours": {"Ag1": "2 Zn at 2.73 and 3.17 Å, 4 Ag at 2.90 Å and 4 In at 2.90 Å", "Ag2": "4 Zn at 2.76 Å, 2 In at 2.88 and 3.02 Å and 4 Ag at 2.90 Å", "Zn": "6 Ag (1 at 2.73, 4 at 2.76 and 1 at 3.17 Å) and 4 In at 2.98 Å", "In": "6 Ag (1 at 2.88, 4 at 2.90 and 1 at 3.02 Å) and 4 Zn at 2.98 Å"}, "shortest_distances_of_other_pairs_Å": {"Zn–Zn": 3.51, "In–In": 3.51}, "lowest_mixture_of_other_formulas": [{"formula": "Ag6Zn7", "space_group": "R-3m", "share_of_atoms": 0.464, "formation_energy_eV_per_atom": -0.052, "structure_is_from": "Alexandria"}, {"formula": "AgIn2", "space_group": "Fm-3m", "share_of_atoms": 0.279, "formation_energy_eV_per_atom": -0.066, "structure_is_by_analogy": true}, {"formula": "Ag3In", "space_group": "Pmmn", "share_of_atoms": 0.257, "formation_energy_eV_per_atom": -0.054, "structure_is_by_analogy": true}], "energy_above_that_mixture_meV_per_atom": 59}, "notes_on_the_results": {"notes": ["The AgIn₂ in the mixture lies 19 meV per atom below a measured form, which is in space group I4/mcm (COD 1509415).", "Another structure of this formula, one built by analogy with a form of MgAg₂In, in space group Fm-3m, lies 27 meV per atom above the crystal.", "No lower state came from starting with parallel spins."]}, "run_times": {"relaxation_and_ground_state": ["The learned potential PET-MAD, first guess at the structure, which DFT may not use (4 atoms): 11 s on 4 vCPUs (AMD EPYC).", "r²SCAN single point, 4 runs (4 atoms): from 7 s (392 k-points, light settings) to 15 s (128 k-points, spin-polarised) on 4 vCPUs (Intel Xeon), summing to 43 s.", "r²SCAN relaxation (4 atoms, 512 k-points, 5 steps): 14 s on 4 vCPUs (Intel Xeon).", "r²SCAN relaxation (4 atoms, 2,904 k-points, 6 steps): 14 s on 16 vCPUs (Intel Xeon).", "r²SCAN single point with band energies (4 atoms, 640 k-points, bands at 270 k-points): 17 s on 4 vCPUs (Intel Xeon).", "Together these used 9.4 vCPU-minutes."]}}